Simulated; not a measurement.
{"formula": "CdS", "space_group": "Fm-3m", "property": "point defect", "of": {"defect": "Ag on Cd's site"}, "method": {"name": "HSE06 supercell at one k-point, with the atoms held where r²SCAN left them after a search in PBEsol, and corrected for its size", "program": "VASP 6.6.1, with our DFT code for the band gap and the permittivities, our DFT code for the step to the valence-band top, and pydefect 0.10.1 for the correction", "known_error": "Only two deep acceptors' levels were checked, which were 0.06 and 0.13 eV deeper than measured. Any check of this hybrid's levels against measurement, here or in the notes, used r²SCAN's step from the supercell's highest filled level to the valence-band top. None was repeated with the hybrid's own step, which is used here. That step is calculated in our DFT code, and is taken to be the same in VASP."}, "notes": ["Each charge's spin was chosen at a k-point that splits degenerate levels, and in PBEsol unless another came close there, so a higher one may be the true one. Only the nearest neighbours are listed, so longer bonds may be left out.", "The remaining notes are on the crystal's structure and ground state.", "A real form can lie above another if it is made at high pressure or temperature. DFT can also misrank two forms, as r²SCAN puts rutile above anatase, and hcp Co above bcc."], "caution": "Some of these results are doubtful; see the notes after them.", "values": {"host_band_gap_eV": 1.24, "stable_charges": [1, 0, -1], "transition_levels": [{"charges": "+1/0", "above_valence_band_eV": 0.44, "below_conduction_band_eV": 0.8}, {"charges": "0/-1", "above_valence_band_eV": 0.56, "below_conduction_band_eV": 0.68}]}, "measured": ["Measured on CdS (P63mc): defect level above the valence band 260 meV (for Ag, acceptor)."], "structure": {"cell": {"a": 5.453}, "sites": [["Cd", "4a", 0, 0, 0], ["S", "4b", 0.5, 0.5, 0.5]], "relaxed_in": "r²SCAN", "starting_structure": "a calculated one from the Materials Project"}, "ground_state": {"method": "r²SCAN", "program": "our DFT code", "energy_above_hull_meV_per_atom": 80, "magnetic_order": "none"}, "notes_on_the_results": {"notes": ["Charges from +1 to −3 were calculated, in a supercell of 54 atoms whose images lie 11.6 Å apart. There, at one mean-value k-point, away from Γ, VASP relaxed 15 defect structures with PBEsol, and then, with r²SCAN, the best at each charge that the defect held. A relaxation stops, often at its first step in the second functional, once it is predicted to gain under 4 meV more in the first or 8 meV in the second, and that gain is counted. One that runs out of steps may have up to 50 meV left. The size correction (after Kumagai and Oba) uses a static permittivity of 29.", "VASP then ran HSE06 on three of the defect's structures and on the perfect cell, with the atoms held. Those are the states that were stable in r²SCAN or might become so, with any other spin that lay lowest in PBEsol but that neither of the two could hold, and the hybrid hasn't tested any other charge. The valence-band top is the perfect cell's highest level, moved by HSE06's own step from its k-point to the true top, and the gap of 1.2 eV is HSE06's by our DFT code. The step from the perfect cell's highest filled level to the valence-band top is 0.08 eV, by two HSE06 runs in our DFT code on r²SCAN's structures: the perfect supercell at its one k-point, and the crystal's own cell on a k-mesh. Having only one k-point shifts that level, usually downwards through the exact exchange, and counting the step from it cancels that error.", "As the Fermi level rises through the gap, the defect's charge goes from +1 to 0, then −1. (+1/0) lies 0.44 eV above the valence-band top and 0.80 eV below the conduction-band bottom. (0/−1) lies 0.56 eV above the valence-band top and 0.68 eV below the conduction-band bottom.", "Counting from the valence-band top, the study from r²SCAN's energies, in the same gap, has (+1/−1) at 0.70 eV. Not all of that study's levels are settled.", "At a charge of −1, it has 6 S at 2.74 to 2.79 Å, where Cd had 6 S at 2.73 Å. At a charge of 0, with one unpaired electron and 76% of the atoms' spin on one Ag and four S, it has 6 S at 2.62 to 2.89 Å, where Cd had 6 S at 2.73 Å. At a charge of +1, it has 6 S at 2.48 to 3.00 Å, where Cd had 6 S at 2.73 Å.", "Where Ag has a partly filled d or f shell, its levels are less sure, since its structures and spins come from semilocal functionals, and a hybrid too can misplace such a shell. Not every starting structure settled in the search for a distortion that traps an electron at a charge of +1, so a lower state at a charge of 0 may have been missed.", "The charge 0 is stable by only 0.06 eV, which is within this method's error, so it may not be stable at all.", "The remaining notes are on the crystal's structure and ground state.", "The crystal lies 80 meV per atom above another structure of this formula, a measured one (COD 1011054) in space group P6_3mc.", "At its size, the gap in r²SCAN is typically 20 to 40% too narrow, by our tests, and can be under half the real one."]}, "run_times": {"this_property": ["Our DFT code, r²SCAN single point (2 atoms, 6×6×6 k-mesh): 4 s on 4 vCPUs (Intel Xeon Platinum 8259CL).", "Our DFT code, HSE06 single point with band energies (2 atoms, 7×7×7 k-mesh, bands at 3 k-points): 32 s on 16 vCPUs (AMD EPYC).", "Our DFT code, r²SCAN single point with band energies (2 atoms, 432 k-points, bands at 4 k-points): 4 s on 4 vCPUs (AMD EPYC).", "Our DFT code, r²SCAN DFPT Γ-point phonons, permittivity and Born charges with their ground state (2 atoms, 7×7×7 k-mesh, further k-points of its own for the field's response): 11 s on 4 vCPUs (AMD EPYC).", "pydefect, finite-size charge corrections, 19 runs: 2 to 3 s each on 4 vCPUs (AMD EPYC), summing to 42 s.", "Our DFT code, HSE06 single point of the perfect supercell for the step to the valence-band top (54 atoms, 1 k-point): 11 s on 16 vCPUs (Intel Xeon).", "Our DFT code, HSE06 single point with band edges for the step to the valence-band top (2 atoms, 576 k-points): 11 s on 16 vCPUs (Intel Xeon).", "Its runs, timed or not, include those on the perfect crystal, and the semilocal search for the defect's structures."]}}